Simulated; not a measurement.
{"formula": "NbFe4Sn", "space_group": "F-43m", "property": "magnetic moments under pressure", "method": {"name": "r²SCAN, from cells of slightly less and more volume with the shape and atoms relaxed, at 0 K", "program": "dft", "known_error": "In our tests of r²SCAN on three strongly magnetic metals, the net moment's fall with pressure was within 12% of the measured one in two of them, but three times too small in YFe₂, and in 29 crystals whose d ln m/d ln V was 1 or more, another meta-GGA found no magnetic order in half, and typically differed by a factor of two in the rest."}, "notes": ["The values leave out spin–orbit coupling.", "The remaining notes are on the crystal's structure and ground state.", "r²SCAN puts the magnetic metals Cr, Fe and Co too low in energy beside many of their compounds, so one that has been made can seem unstable, most of all where that element is among its competing phases.", "r²SCAN can give a metal moments that are too large, or that the real one lacks, and can choose the wrong order."], "values": {"log_moment_slope_with_log_volume": 0.92, "hydrostatic_bulk_modulus_GPa": 159}, "structure": {"cell": {"a": 6.971}, "sites": [["Nb", "4a", 0, 0, 0], ["Fe", "16e", 0.6252, 0.6252, 0.6252], ["Sn", "4c", 0.25, 0.25, 0.25]], "relaxed_in": "r²SCAN", "starting_structure": "a calculated one from the Open Quantum Materials Database"}, "ground_state": {"method": "r²SCAN", "program": "dft", "energy_above_hull_meV_per_atom": 17, "magnetic_order": "ferrimagnetic"}, "notes_on_the_results": {"notes": ["With 2% less and more volume (steps of 0.02 in ln V), and the shape and atoms relaxed, in the same magnetic order, the pressure changes by +3.29 and −3.06 GPa, which is a bulk modulus of 159 GPa.", "The integral of the spin density's size, which is 2.11 μB per atom, changes by −1.91% when squeezed and by +1.77% when stretched, so d ln m/d ln V is 0.92. The net moment changes by −0.053 and +0.032 μB per formula unit."]}, "run_times": {"this_property": ["r²SCAN relaxation in a fixed cell, 3 runs (6 atoms, 1,024 k-points, spin-polarised): from 6 s (1 step) to 13 s (3 steps) on 16 vCPUs (AMD EPYC), summing to 29 s."]}}